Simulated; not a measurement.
{"formula": "AgHgInF6", "space_group": "P4_2nm", "property": "refractive index and optical absorption", "method": {"name": "r²SCAN by independent particles, moved to HSE06's gap, without excitons, local fields, phonons or spin–orbit coupling", "program": "dft", "known_error": "In our tests on 54 crystals with direct gaps over 1.2 eV, it missed the refractive index measured below the gap by 3% on average, while Abbe numbers were about a quarter too high, and absorption near the edge was often only half the measured."}, "notes": ["The onsets share the error of HSE06's gap. In our tests on 80 compounds of Cu or Ag, HSE06 missed the measured gap by 0.35 eV on average, and was usually too narrow.", "The remaining notes are on the crystal's structure and ground state.", "r²SCAN puts Cu's and Ag's filled d levels too high, so such a compound's gap is typically 1 to 2 eV too narrow, and can close."], "caution": "Some of these results are doubtful; see the notes after them.", "structure": {"cell": {"a": 5.212, "c": 10.636}, "sites": [["Ag", "2a", 0, 0, 0], ["Hg", "2a", 0, 0, 0.3319], ["In", "2a", 0, 0, 0.6655], ["F", "4c", 0.1805, 0.1805, 0.5135], ["F", "4c", 0.1936, 0.1936, 0.8092], ["F", "4c", 0.2185, 0.2185, 0.1741]], "relaxed_in": "r²SCAN", "starting_structure": "a calculated one from the Alexandria database"}, "values": {"refractive_index_at_long_wavelengths": 1.61, "electronic_permittivity": 2.59, "refractive_index_at_589_nm": 1.65, "refractive_index_at_589_nm_by_polarisation": {"across c": 1.65, "along c": 1.66}, "birefringence_at_long_wavelengths": 0.016, "birefringence_at_589_nm": 0.01, "abbe_number": null, "onset_of_direct_absorption_at_1_per_μm_eV": 2.63, "onset_above_band_gap_eV": 0.53, "onset_of_direct_absorption_at_10_per_μm_eV": 5.79, "direct_absorption_at_589_nm_per_μm": 0, "efficiency_of_an_ideal_solar_cell_0.5_μm_thick_by_direct_absorption_percent": 8.8}, "ground_state": {"method": "r²SCAN", "program": "dft", "energy_above_hull_meV_per_atom": 36, "magnetic_order": "none"}, "notes_on_the_results": {"notes": ["Every transition is moved up by 1.47 eV, which makes the least direct gap 2.23 eV, as in HSE06. The band gap in HSE06 is 2.10 eV, and without phonons nothing is absorbed between the two.", "The transition across r²SCAN's least direct gap, at Γ, is forbidden or nearly so: its Kane energy 2|p|²/m is under 0.01 eV. No transition at that point up to 3.0 eV higher has a mean Kane energy of 1 eV.", "Direct absorption that is under 1 per μm, but can still matter in a thick piece, begins at the least direct gap of 2.23 eV.", "Some polarisation reaches 1 per μm at 2.59 eV, and at 2.75 eV all of them do, a spread of 0.17 eV. By axis, it is first reached at 2.59 eV across c and 2.75 eV along c.", "Up to 9 eV, the mean ε₂, smoothed by 0.1 eV, has peaks of 0.57 at 4.1 eV, 1.2 at 6.6 eV and 1.5 at 8.2 eV.", "The mean index rises by 0.0462 from 656 to 486 nm, for an Abbe number of 14.1, which doesn't count, since the crystal absorbs at or near those wavelengths.", "Sunlight (AM1.5G) offers 12.4 mA/cm² above the band gap of 2.10 eV, of which a film 500 nm thick on a mirror, with no reflection at its front, absorbs 5.4 by direct transitions. With only the radiative loss of a perfect absorber with that gap, a film's efficiency would be 8.8%. That is as uncertain as the absorption near the edge.", "The shift exceeds the gap that it corrects, so the strength of the absorption near the edge is uncertain. If p, d or f levels of Hg form a band edge, spin–orbit coupling mixes them, which can brighten a weak or forbidden transition, though not one that parity forbids, and can shrink the spread between polarisations.", "Spin–orbit coupling, which is left out, narrows the least direct gap by 0.08 eV, and may move the onsets by as much."]}, "run_times": {"this_property": ["HSE06 single point with band energies (18 atoms, 75 k-points, bands at 6 k-points): 72 s on 16 vCPUs (Intel Xeon).", "r²SCAN single point with independent-particle optics (18 atoms, 128 k-points, 154 bands, k·p interpolation between the k-points): 1.9 min on 4 vCPUs (Intel Xeon).", "r²SCAN single point with independent-particle optics (18 atoms, 128 k-points, 1 k-point for the optics, 25 empty bands): 45 s on 4 vCPUs (Intel Xeon).", "Together these used 30 vCPU-minutes."]}}